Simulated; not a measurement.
{"material": "amorphous Zr₇₂Lu₁₅Si₁₃ oxide", "family": "amorphous high-κ oxides", "design": {"base": "Zr", "second": "Si", "second_percent": 13, "third": "Lu", "third_percent": 15, "fourth": null, "fourth_percent": 0, "nitrogen": 0}, "nominal_atomic_percent": {"Lu": 5.13, "O": 65.81, "Si": 4.44, "Zr": 24.62}, "method": "One cell of this glass, which learned potentials quenched from the melt and DFT then relaxed. One cell's values scatter about the glass's. Springs kept the hot anions from pairing. So fast a quench leaves more disorder than a real glass has, and the composition may really crystallise or unmix. VASP then calculated the cells in r²SCAN+rVV10 at one k-point, without spin. A cell counts as relaxed if no force is over 0.15 eV/Å. A learned potential proposes how the ions follow a strain or a field, and directions in which it slides are pinned. That can leave one cell's modulus a fifth too high. The moduli are Voigt's averages, an upper bound. Neighbours are counted within 1.32 times the cation's usual distance to its three nearest anions, and their means are over the cations. The mean bond length averages each kind of bond's median. The formation energy is from the elements' crystals and molecules, whose runs had their own cutoff and k-meshes, with no correction. The electrons' responses are plain r²SCAN's. The spectrum is of independent electrons on a finer mesh, with the empty bands raised by HSE06's shift. Tauc's line is fitted where α is 30,000 to 200,000 per cm, and no gap is given where it ends well below the cells' lowest transitions. The index is at 633 nm, from ε∞ in a finite field, with that spectrum's dispersion.", "check_against_measurements": {"summary": "Against measurements on dense films and bulk glasses of oxides and oxynitrides, this method's mean error, and its root-mean-square error in a change, were: density 1% low and 5% (45 cases); Young's modulus 18% low and 21% (29 cases); index 1% high and 3% (34 cases); dielectric constant κ 3% low and 37% (76 cases); Tauc gap 13% low and 23% (31 cases, and 1 with no value). Over amorphous materials of all sorts, they were 1% high and 2% for 50 bond lengths, and 1% high and 13% for 53 coordination numbers. No formation energy or thermal conductivity was compared.", "properties": {"density": {"bar": "met", "least_change_taken_as_resolved": "12%"}, "Young's modulus": {"bar": "missed, with an error in a change of 21% (23% among films), against a bar of 11% and 64% for predicting no change", "least_change_taken_as_resolved": "26%"}, "refractive index": {"bar": "missed, with an error in a change of 4.1% among films, against a bar of 3.5% and 19% for predicting no change", "least_change_taken_as_resolved": "7%"}, "dielectric constant κ": {"bar": "missed, with an error in a change of 37% (45% among films), against a bar of 15% and 90% for predicting no change", "least_change_taken_as_resolved": "57%"}, "Tauc gap": {"bar": "missed, with an error in a change of 23%, against a bar of 9% and 39% for predicting no change", "least_change_taken_as_resolved": "26%"}, "mean bond length": {"bar": "missed, with an error in a change of 2.7% among films, against a bar of 2% and 22% for predicting no change", "least_change_taken_as_resolved": "4%"}, "mean coordination number": {"bar": "missed, with an error in a change of 13% (15% among films), against a bar of 10% and 69% for predicting no change", "least_change_taken_as_resolved": "17%"}}}, "known_limit": "In the comparison with measurements, five of nine films with much La or Zr had a calculated κ of 1.6 to 1.8 times the measured one, though two of LaLuO₃ had a third too little. So a rise in κ that comes from adding either may not be real.", "atoms_in_the_cell": {"Lu": 6, "O": 67, "Si": 4, "Zr": 25}, "density_g_per_cm3": 5.878, "youngs_modulus_gpa": 145.536, "mean_coordination": 6.429, "mean_bond_length_angstrom": 2.127, "formation_energy_ev_per_atom": -3.605, "static_dielectric_constant": 19.61, "refractive_index": 2.101, "tauc_gap_ev": 5.134, "bulk_modulus_gpa": 127.792, "shear_modulus_gpa": 55.54, "electronic_dielectric_constant": 4.274, "hse06_gap_between_levels_at_gamma_ev": 4.886, "failures": [], "structure_from_the_learned_potential": {"cubic_cell_side_angstrom": 10.882, "positions_angstrom": {"Lu": [[4.268, 4.399, 0.842], [2.671, 10.426, 8.546], [10.066, 3.823, 8.064], [6.072, 1.252, 1.156], [0.365, 7.316, 8.496], [1.397, 6.484, 3.076]], "O": [[8.533, 7.461, 4.331], [2.538, 3.071, 0.485], [7.386, 1.045, 6.657], [4.277, 1.043, 0.088], [2.004, 6.85, 6.868], [5.706, 3.727, 10.055], [6.814, 6.211, 7.27], [1.972, 2.067, 4.836], [5.243, 9.008, 4.907], [7.481, 10.586, 1.523], [9.828, 10.826, 6.408], [8.183, 8.113, 0.998], [5.808, 3.367, 7.449], [0.894, 8.282, 4.41], [4.493, 6.833, 6.041], [0.572, 6.664, 10.785], [1.853, 0.624, 10.426], [1.888, 5.574, 9.094], [10.018, 10.196, 0.064], [1.528, 8.466, 1.578], [6.415, 5.38, 1.238], [10.39, 1.732, 1.212], [4.619, 0.779, 5.435], [7.1, 8.692, 6.737], [1.701, 9.826, 6.567], [5.023, 0.024, 2.725], [3.659, 4.616, 7.292], [9.896, 8.15, 6.931], [4.916, 2.68, 2.296], [2.871, 9.995, 3.982], [6.283, 5.373, 4.693], [10.179, 6.75, 2.373], [10.006, 2.579, 3.956], [10.426, 5.546, 4.631], [7.549, 2.998, 1.393], [9.255, 1.42, 8.7], [6.234, 8.013, 2.652], [9.62, 5.893, 8.197], [2.5, 5.674, 1.163], [4.124, 9.352, 7.278], [6.649, 8.56, 9.791], [7.125, 6.126, 9.755], [2.471, 1.491, 7.487], [8.276, 10.309, 4.467], [8.459, 9.894, 8.453], [4.3, 8.253, 0.914], [5.138, 0.883, 7.971], [0.171, 0.007, 4.415], [7.319, 2.403, 4.042], [2.381, 0.904, 2.091], [10.012, 9.321, 2.632], [9.624, 4.501, 0.38], [2.134, 4.947, 4.405], [0.313, 10.8, 8.475], [2.039, 8.546, 9.41], [9.515, 8.015, 9.744], [1.049, 4.374, 6.872], [4.488, 6.211, 10.127], [8.405, 4.948, 3.082], [4.567, 5.075, 2.846], [0.353, 3.137, 9.695], [0.479, 4.265, 2.29], [3.332, 7.361, 3.826], [8.029, 3.637, 8.861], [4.41, 3.224, 4.861], [7.046, 0.81, 10.132], [10.385, 2.433, 6.334]], "Si": [[2.822, 1.451, 0.57], [9.322, 6.16, 3.625], [9.634, 10.86, 8.003], [2.202, 5.336, 7.508]], "Zr": [[2.985, 8.418, 5.715], [7.945, 9.195, 2.797], [2.733, 7.298, 10.769], [10.806, 1.179, 10.265], [1.153, 10.084, 2.888], [4.181, 2.346, 6.752], [7.691, 4.415, 10.721], [8.659, 1.367, 5.047], [8.178, 7.515, 8.266], [0.876, 4.561, 0.27], [6.454, 4.074, 3.141], [4.426, 8.959, 2.902], [10.06, 9.041, 5.193], [5.577, 5.116, 8.498], [6.147, 7.296, 0.452], [4.069, 5.28, 4.722], [6.973, 1.915, 8.457], [3.848, 1.459, 3.668], [0.992, 0.833, 6.185], [5.748, 10.298, 6.55], [9.545, 3.235, 2.134], [0.584, 3.739, 4.869], [10.317, 8.136, 0.776], [8.02, 9.891, 10.48], [6.379, 7.25, 5.501]]}}, "structure_relaxed_by_dft": {"cubic_cell_side_angstrom": 10.845, "positions_angstrom": {"Lu": [[4.242, 4.405, 0.829], [3.311, 10.57, 8.889], [9.961, 3.833, 8.036], [6.032, 1.234, 1.118], [0.401, 7.526, 8.431], [1.41, 6.395, 3.014]], "O": [[8.488, 7.402, 4.327], [2.551, 3.045, 0.417], [7.346, 1.052, 6.603], [4.17, 0.873, 10.819], [1.941, 6.803, 6.842], [5.674, 3.621, 10.034], [6.852, 6.098, 7.239], [2.092, 2.049, 5.081], [5.671, 9.056, 4.664], [7.417, 10.531, 1.573], [9.722, 10.806, 6.412], [8.161, 8.095, 1.034], [5.69, 3.282, 7.384], [0.897, 8.233, 4.28], [4.515, 6.938, 5.968], [0.58, 6.745, 10.686], [1.786, 0.589, 10.414], [1.95, 5.576, 9.11], [9.949, 10.204, 0.108], [1.52, 8.503, 1.53], [6.39, 5.283, 1.243], [10.409, 1.719, 1.243], [4.679, 0.814, 5.364], [6.961, 8.605, 6.855], [1.244, 9.525, 6.442], [4.947, 0.028, 2.652], [3.653, 4.65, 7.209], [9.725, 8.108, 6.913], [4.855, 2.671, 2.223], [2.881, 9.963, 4.027], [6.266, 5.323, 4.708], [10.145, 6.718, 2.366], [10.058, 2.6, 3.935], [10.403, 5.477, 4.626], [7.564, 2.924, 1.387], [9.128, 1.504, 8.684], [6.185, 7.868, 2.529], [9.695, 5.931, 8.239], [2.484, 5.687, 1.127], [3.999, 9.467, 6.986], [6.551, 8.547, 9.811], [7.132, 6.097, 9.753], [2.534, 1.277, 7.588], [8.311, 10.261, 4.49], [8.314, 9.922, 8.448], [4.271, 8.275, 0.897], [5.121, 0.789, 7.963], [0.195, 0.095, 4.444], [7.337, 2.375, 4.014], [2.358, 0.936, 2.109], [9.959, 9.318, 2.669], [9.583, 4.481, 0.315], [2.139, 4.91, 4.422], [0.196, 10.804, 8.45], [2.261, 8.624, 9.296], [9.448, 8.087, 9.736], [1.051, 4.311, 6.928], [4.513, 6.174, 10.103], [8.375, 4.908, 3.071], [4.538, 5.087, 2.846], [0.346, 3.129, 9.623], [0.513, 4.29, 2.178], [3.328, 7.351, 3.821], [7.86, 3.728, 8.734], [4.425, 3.232, 4.783], [6.979, 0.795, 10.095], [10.344, 2.386, 6.341]], "Si": [[2.762, 1.432, 0.572], [9.299, 6.115, 3.626], [9.479, 0.041, 7.991], [2.186, 5.319, 7.521]], "Zr": [[2.8, 8.381, 5.69], [7.841, 9.127, 2.867], [2.748, 7.322, 10.699], [10.735, 1.18, 10.232], [1.121, 10.043, 2.9], [4.075, 2.312, 6.641], [7.634, 4.351, 10.703], [8.722, 1.361, 5.01], [8.153, 7.454, 8.279], [0.864, 4.61, 0.159], [6.421, 4.03, 3.154], [4.435, 8.908, 2.898], [10.105, 9.044, 5.219], [5.62, 5.036, 8.454], [6.113, 7.241, 0.465], [4.072, 5.311, 4.725], [6.903, 1.9, 8.417], [3.832, 1.462, 3.639], [0.975, 0.702, 6.357], [5.824, 10.27, 6.414], [9.56, 3.243, 2.117], [0.635, 3.679, 4.947], [10.266, 8.146, 0.812], [7.963, 9.834, 10.489], [6.44, 7.202, 5.486]]}}, "run_times": ["melt and quench on the learned potential PET-MAD-S 1.6 (with VASP's single points, to correct its pressure), 6 runs (97 to 102 atoms): 4,514 to 10,082 s each on 4 vCPUs (AMD EPYC, Intel Xeon).", "r²SCAN+rVV10 relaxation in VASP, 6 runs (97 to 102 atoms): 947 to 2,059 s each on 16 vCPUs (AMD EPYC, Intel Xeon).", "r²SCAN response to a field in VASP, 4 runs (97 to 102 atoms): 1,706 to 4,691 s each on 16 vCPUs (AMD EPYC, Intel Xeon).", "r²SCAN+rVV10 force constants in VASP, 4 runs (97 to 102 atoms): 717 to 924 s each on 16 vCPUs (AMD EPYC).", "r²SCAN+rVV10 elastic constants in VASP, 6 runs (97 to 102 atoms): 918 to 2,754 s each on 16 vCPUs (AMD EPYC, Intel Xeon).", "HSE06 levels in VASP, 4 runs (97 to 102 atoms): 320 to 583 s each on 16 vCPUs (AMD EPYC).", "r²SCAN optical spectrum in VASP, 4 runs (97 to 102 atoms): 659 to 1,266 s each on 16 vCPUs (AMD EPYC, Intel Xeon)."]}